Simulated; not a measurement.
{"formula": "Cs2YbCl4", "space_group": "I4/mmm", "property": "band gap under pressure", "method": {"name": "r²SCAN+rVV10, from cells of slightly less and more volume with the shape and atoms relaxed, at 0 K", "program": "dft", "known_error": "In our tests of r²SCAN on nine mostly stiff crystals without moments, the gap's dE/d ln V was on average 1.0 eV from the measured one and its dE/dP 7 meV per GPa, though a soft crystal's error per GPa can be many times that."}, "notes": ["The remaining notes are on the crystal's structure and ground state.", "r²SCAN binds trivalent Yb too weakly, by about 0.6 eV for each Yb atom beyond its usual error, and divalent YbCl₂ by 0.4, in our tests against measurement.", "r²SCAN puts ytterbium's filled 4f states too high, so the real gap may be much wider than r²SCAN's.", "The ground state's two gaps alone don't show whether spin–orbit coupling has inverted the bands.", "With spin–orbit coupling a gap in r²SCAN+rVV10 is usually too narrow, unless the bands are inverted, so it needn't be nearer the real one than the gap without."], "caution": "Some of these results are doubtful; see the notes after them.", "values": {"gap_slope_with_pressure_meV_per_GPa": 124, "gap_slope_with_log_volume_eV": -2.76, "least_direct_gap_slope_with_log_volume_eV": -2.76, "hydrostatic_bulk_modulus_GPa": 22.4}, "structure": {"cell": {"a": 5.325, "c": 17.134}, "sites": [["Cs", "4e", 0, 0, 0.3571], ["Yb", "2a", 0, 0, 0], ["Cl", "4c", 0, 0.5, 0], ["Cl", "4e", 0, 0, 0.1585]], "relaxed_in": "r²SCAN+rVV10", "starting_structure": "a calculated one from the Materials Project"}, "ground_state": {"method": "r²SCAN+rVV10", "program": "dft", "energy_above_hull_meV_per_atom": 6, "band_gap_eV": 0.7, "band_gap_with_spin_orbit_eV": 0.19, "magnetic_order": "none"}, "notes_on_the_results": {"notes": ["With 2% less and more volume (steps of 0.02 in ln V), and the shape and atoms relaxed, the pressure changes by +0.47 and −0.42 GPa, which is a bulk modulus of 22.4 GPa. Each 1% of volume changes a by 0.32% and c by 0.37%.", "The r²SCAN+rVV10 gap changes by +57 meV when squeezed and by −54 meV when stretched, so dE/d ln V is −2.76 eV and dE/dP is 123.6 meV per GPa.", "The gap stays direct, so the least direct gap has nearly the same slope.", "Spin–orbit coupling more than halves the gap in r²SCAN+rVV10, so these values, which leave it out, may be far off."]}, "run_times": {"this_property": ["r²SCAN+rVV10 relaxation in a fixed cell, 4 runs (7 atoms, 147 k-points): from 9 s (1 step) to 23 s (4 steps) on 16 vCPUs (AMD EPYC), summing to 60 s.", "r²SCAN+rVV10 relaxation in a fixed cell (7 atoms, 147 k-points, 2 steps): 32 s on 4 vCPUs (AMD EPYC).", "r²SCAN+rVV10 single point with band energies, 3 runs (7 atoms, 100 k-points, bands at 17 k-points): 14 to 16 s each on 4 vCPUs (AMD EPYC), summing to 45 s.", "Together these used 21 vCPU-minutes."]}}